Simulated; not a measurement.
{"subject": "Diffusion of one Ti adatom at a close-packed step of Ta(110)", "series": ["Adatoms at a close-packed step of Ta(110), in which the adatom changes", "Ti adatoms at a close-packed step of metals' bcc (110) faces, in which the substrate's metal changes"], "substrate": "The cell has Ta₈₀ and one adatom, in 11.37 × 12.28 Å at 90°, and is 25.1 Å high. It was cut from the bcc crystal (a = 3.281 Å in PBEsol), with close-packed rows along x, and its lowest 40 atoms are held. The slab is the vicinal (5 4 1) face, whose straight steps have no kinks and lie only four or five rows apart. The clean slab was relaxed in each semilocal method, also from one random shake, which found nothing lower by over 0.02 eV. No other reconstruction was tried, whatever the real face does.", "method": {"PBEsol": "Plane-wave PAW in the DFT code, with a cutoff of 420 eV (the middle of a smooth one), 3 × 3 k-points centred on Γ, Gaussian smearing of 0.15 eV extrapolated to zero, and a dipole correction. Spin is collinear, with a free moment. Each site and saddle is converged to 0.03 eV/Å on DFT's own forces, and each saddle's DFT curvature along its path is negative or nearly zero, unless a doubt says otherwise. Forces had an SCF tolerance of 1e-6 eV an atom, which is looser than the default. Each energy had the default, and the program's search for lower electronic states. In a magnetic slab that search keeps the order of the slab's moments.", "r²SCAN+rVV10": "Converged in the same way at its own lattice constant (+0.4%), with a cutoff of 450 eV. Its points began at PBEsol's, and it had no search of its own for other sites or paths.", "RPBE": "Converged in the same way at its own lattice constant (+1.8%), with a cutoff of 420 eV. Its points began at PBEsol's, and it had no search of its own for other sites or paths.", "search": "The learned potential PET-MAD-S v1.6.0 and then PET-OMat-S v1.0.0, corrected to this case's 36 PBEsol points, proposed the structures. From 26 unlike places it found 4 sites and traced 3 paths between sites, and 1 exchange with one surface atom, of which DFT followed the lowest if it came within about 0.6 eV of the hops. Every energy here is DFT's, but which sites a saddle joins, and the stability of each point in other directions, rest on that corrected potential.", "left_out": "The energies have no zero-point or thermal part, and no spin–orbit coupling. The cell is neutral, and the surface has no defects but those named."}, "known_errors": ["Against 5 measured barriers along steps, r²SCAN+rVV10's median error is 35% (0.27 eV), and against 10 measured Ehrlich–Schwoebel barriers it is 0.15 eV (120% of their mean size), with 0.68 eV the worst. PBEsol's are 39% and 136%, and RPBE's 30% and 98%. Always guessing the median measured value would err by 18% and 0.05 eV (44%), so both miss our marks. It was noticed afterwards that one measured descent probably counts from a trap at the step's brink. Counted so, r²SCAN+rVV10's median error falls to 0.10 eV (85%), which still misses. Real steps have kinks, at which descent can be easier. On flat faces, mostly of metals, r²SCAN+rVV10's barriers have a median error of 26% against 87 measurements, which misses our mark of 20%.", "Against 26 measured adsorption energies of metal atoms, nearly all on metals, r²SCAN+rVV10's median error is 26% (0.53 eV; always guessing the measured median gives 15%), and it binds too strongly in 21. That misses our mark of 10%.", "A harder search from other starts, begun on another potential, was made for 7 random cases of this sort (1 slower one had not ended, and may do worse). It changed none of 27 barriers by over 0.03 eV, and 1 more had a value in only one of the searches. Rearranged structures are only met by chance, and it met one over 0.1 eV below the usual search's lowest in none of those cases.", "In 4 random cases at steps, one more layer with a finer k-mesh and more vacuum changed barriers by a mean of 0.02 eV (4% of their mean size) and at most 0.05 eV, and adsorption energies by a mean of 0.01 eV (1% or less of their mean size) and at most 0.01 eV. It changed one case's Ehrlich–Schwoebel barriers by more, from +0.09 to -0.06 eV by a hop, and from -0.07 to -0.16 by exchange. Wider terraces weren't tried. "], "meanings": "An adsorption energy is from the clean slab and the free atom, and is negative where the atom binds. The terrace's hop runs along the step, between the first and second rows behind the edge's own. A barrier for descending counts from the lowest site at the brink, or from the terrace's if the brink has none. An Ehrlich–Schwoebel barrier is the descent's saddle less that of the terrace's hop. In an exchange the adatom takes the place of an atom of the edge, and pushes it out to the step's foot. Exchange on the terrace and along the foot isn't covered, though on some (100) faces it is the terrace's easier move.", "doubts": ["Some of these results are doubtful; see the notes after them."], "energies_eV": {"barrier for hopping on the terrace": {"PBEsol": 0.256, "r²SCAN+rVV10": 0.175, "RPBE": 0.227}, "barrier for hopping along the step's foot": {"PBEsol": 0.341, "r²SCAN+rVV10": 0.303, "RPBE": 0.327}, "barrier for descending by a hop": {"PBEsol": 1.455, "r²SCAN+rVV10": 1.339, "RPBE": 1.306}, "barrier for descending by exchange": {"PBEsol": 0.612, "r²SCAN+rVV10": 0.596, "RPBE": 0.58}, "adsorption energy at the step's foot": {"PBEsol": -6.175, "r²SCAN+rVV10": -5.341, "RPBE": -5.146}}, "agreement_between_methods": ["The barrier for hopping along the step's foot spans 0.038 eV among these 3 methods, or 12% of their mean size.", "The adsorption energy at the step's foot spans 1.029 eV among these 3 methods, or 19% of their mean size.", "Of descent by a hop and descent by exchange, descent by exchange is lower in PBEsol, r²SCAN+rVV10 and RPBE.", "They agree on the sign of each energy that more than one of them gives."], "rates_per_second": {"about": "At 25, 100, 250 and 400 °C, for crossing one copy of that saddle from the site that its barrier counts from, by transition-state theory with no tunnelling or recrossing. Every method takes PBEsol's prefactors, which treat the adatom alone, on a held slab, as a quantum harmonic oscillator. The prefactors haven't been checked against measurements, and an error of 0.1 eV in a barrier changes a rate 49-fold at 25 °C and 5.6-fold at 400 °C.", "hopping on the terrace": {"prefactor": "2.4e12, 2.3e12, 2.3e12, 2.3e12 (from vibrations of 2.3, 3.1 and 6.5 THz at the site, and 3.1 and 6.4 THz across the saddle)", "PBEsol": "1.1e8, 8.2e8, 8.0e9, 2.8e10", "r²SCAN+rVV10": "2.6e9, 1.0e10, 4.8e10, 1.1e11", "RPBE": "3.4e8, 2.0e9, 1.5e10, 4.7e10", "fastest_over_slowest": "23, 12, 6, 4"}, "hopping along the step's foot": {"prefactor": "3.1e12, 3.1e12, 3.1e12, 3.1e12 (from vibrations of 3.1, 4.2 and 6.7 THz at the site, and 4.2 and 6.7 THz across the saddle)", "PBEsol": "5.3e6, 7.7e7, 1.6e9, 8.6e9", "r²SCAN+rVV10": "2.3e7, 2.5e8, 3.7e9, 1.7e10", "RPBE": "9.2e6, 1.2e8, 2.2e9, 1.1e10", "fastest_over_slowest": "4.4, 3.3, 2.3, 1.9"}, "descending by a hop": {"prefactor": "3.4e12, 3.4e12, 3.4e12, 3.4e12 (from vibrations of 2.8, 3.2 and 6.7 THz at the site, and 3.0 and 6.0 THz across the saddle)", "PBEsol": "8.7e-13, 7.6e-8, 3.2e-2, 4.3e1", "r²SCAN+rVV10": "7.9e-11, 2.8e-6, 4.3e-1, 3.2e2", "RPBE": "2.9e-10, 7.8e-6, 8.8e-1, 5.6e2", "fastest_over_slowest": "3.3e2, 1.0e2, 27, 13"}, "descending by exchange": {"prefactor": "2.4e12, 2.3e12, 2.3e12, 2.3e12 (assumed to be that for hopping on the terrace, so these rates may be tenfold off or more)", "PBEsol": "1.1e2, 1.3e4, 3.0e6, 6.1e7", "r²SCAN+rVV10": "2.0e2, 2.1e4, 4.2e6, 8.1e7", "RPBE": "3.7e2, 3.4e4, 6.1e6, 1.1e8", "fastest_over_slowest": "3.5, 2.7, 2, 1.7"}}, "sites_and_saddles_in_PBEsol": {"terrace site": {"nearest_neighbours_A": "1 Ta at 2.54, 1 Ta at 2.61, 1 Ta at 2.92, 1 Ta at 3.01", "distance_beyond_the_edge's_row_A": -3.97, "height_over_the_edge's_row_A": 1.98, "most_displaced_atom_of_the_slab": "Ta, by 0.12 Å", "adatom's_Bader_charge_e": 0.45, "adatom's_Hirshfeld_moment_muB": 0.81, "cell's_moment_muB": 0.89, "change_in_the_work_function_eV": -0.43, "atoms_around_the_adatom_A": "Ti 0.00 0.00 0.00; Ta 0.99 0.91 -2.16; Ta -0.97 -1.80 -1.64; Ta -1.87 0.89 -2.05; Ta 1.87 -1.75 -1.57; Ta 0.01 -0.84 -4.08"}, "saddle on the terrace": {"energy_over_the_terrace_site_eV": 0.256, "nearest_neighbours_A": "1 Ta at 2.50, 1 Ta at 2.56", "distance_beyond_the_edge's_row_A": -3.92, "height_over_the_edge's_row_A": 2.07, "most_displaced_atom_of_the_slab": "Ta, by 0.18 Å", "adatom's_Bader_charge_e": 0.46, "adatom's_Hirshfeld_moment_muB": 1.14, "cell's_moment_muB": 1.29, "change_in_the_work_function_eV": -0.46, "adatom's_rough_share_of_the_motion_along_the_path": 0.96, "atoms_around_the_adatom_A": "Ti 0.00 0.00 0.00; Ta -0.43 0.97 -2.27; Ta 0.57 -1.79 -1.74; Ta -2.25 -1.65 -1.64; Ta 2.38 0.85 -2.10; Ta -3.25 0.92 -2.16; Ta 3.39 -1.73 -1.67"}, "site at the brink": {"energy_over_the_terrace_site_eV": -0.05, "nearest_neighbours_A": "1 Ta at 2.44, 1 Ta at 2.60, 1 Ta at 2.87", "distance_beyond_the_edge's_row_A": -1.15, "height_over_the_edge's_row_A": 1.88, "most_displaced_atom_of_the_slab": "Ta, by 0.18 Å", "adatom's_Bader_charge_e": 0.44, "adatom's_Hirshfeld_moment_muB": 0.39, "cell's_moment_muB": 0.5, "change_in_the_work_function_eV": -0.36, "atoms_around_the_adatom_A": "Ti 0.00 0.00 0.00; Ta -0.74 -1.66 -1.64; Ta 1.08 1.09 -2.10; Ta -1.77 1.04 -2.01; Ta 2.07 -1.44 -1.56; Ta 0.14 -0.71 -4.02; Ta -3.57 -1.36 -1.61"}, "saddle of the descent by a hop": {"energy_over_the_terrace_site_eV": 1.405, "nearest_neighbours_A": "1 Ta at 2.51, 1 Ta at 2.52", "distance_beyond_the_edge's_row_A": 0.9, "height_over_the_edge's_row_A": 1.75, "most_displaced_atom_of_the_slab": "Ta, by 0.10 Å", "adatom's_Bader_charge_e": 0.43, "adatom's_Hirshfeld_moment_muB": 1.38, "cell's_moment_muB": 1.52, "change_in_the_work_function_eV": -0.43, "adatom's_rough_share_of_the_motion_along_the_path": 0.9, "atoms_around_the_adatom_A": "Ti 0.00 0.00 0.00; Ta 1.48 0.58 -1.94; Ta -1.47 0.59 -1.96; Ta 0.35 3.09 -2.24; Ta 0.33 -1.36 -3.59; Ta -0.53 1.35 -4.26"}, "saddle of the descent by exchange": {"energy_over_the_terrace_site_eV": 0.561, "nearest_neighbours_A": "1 Ta at 2.48, 1 Ta at 2.65, 1 Ta at 2.68, 1 Ta at 2.82", "distance_beyond_the_edge's_row_A": -0.89, "height_over_the_edge's_row_A": 1.4, "adatom's_Bader_charge_e": 0.47, "adatom's_Hirshfeld_moment_muB": 0.0, "change_in_the_work_function_eV": -0.28, "adatom's_rough_share_of_the_motion_along_the_path": 0.19, "atoms_around_the_adatom_A": "Ti 0.00 0.00 0.00; Ta -0.34 -2.20 -1.09; Ta -1.45 1.46 -1.66; Ta 1.47 1.56 -1.61; Ta 2.32 -1.09 -1.15; Ta 0.44 -0.39 -3.35; Ta -3.06 -0.97 -1.19"}, "site at the step's foot": {"nearest_neighbours_A": "1 Ta at 2.59, 2 Ta at 2.73, 1 Ta at 2.82", "distance_beyond_the_edge's_row_A": 2.59, "height_over_the_edge's_row_A": -0.11, "most_displaced_atom_of_the_slab": "Ta, by 0.12 Å", "adatom's_Bader_charge_e": 0.54, "adatom's_Hirshfeld_moment_muB": 0.0, "change_in_the_work_function_eV": -0.13, "atoms_around_the_adatom_A": "Ti 0.00 0.00 0.00; Ta 1.09 0.72 -2.24; Ta -0.70 2.62 -0.31; Ta -0.74 -1.97 -1.75; Ta -1.78 0.69 -2.08; Ta 2.06 2.45 -0.37; Ta 2.09 -1.92 -1.70"}, "saddle along the step's foot": {"energy_over_the_terrace_site_eV": -0.728, "nearest_neighbours_A": "1 Ta at 2.49, 1 Ta at 2.72, 1 Ta at 2.73", "distance_beyond_the_edge's_row_A": 2.64, "height_over_the_edge's_row_A": -0.08, "most_displaced_atom_of_the_slab": "Ta, by 0.15 Å", "adatom's_Bader_charge_e": 0.54, "adatom's_Hirshfeld_moment_muB": 0.0, "change_in_the_work_function_eV": -0.14, "adatom's_rough_share_of_the_motion_along_the_path": 0.94, "atoms_around_the_adatom_A": "Ti 0.00 0.00 0.00; Ta -0.36 0.80 -2.33; Ta 0.70 -1.91 -1.80; Ta 0.69 2.61 -0.40; Ta 2.44 0.72 -2.09; Ta -2.12 -1.86 -1.72; Ta -2.07 2.57 -0.39; Ta -3.20 0.75 -2.18"}}, "clean_surface": {"work_function_eV": {"PBEsol": 4.48, "r²SCAN+rVV10": 4.53, "RPBE": 4.24}, "largest_Hirshfeld_moment_of_an_atom_muB": {"PBEsol": 0.0, "r²SCAN+rVV10": 0.38, "RPBE": 0.0}}, "free_atom": {"moment_muB": {"PBEsol": 4.0, "r²SCAN+rVV10": 4.0, "RPBE": 3.7}, "note": "Each is that method's lowest state, while the real atom has 2 unpaired electrons (by ASE's table)."}, "notes_on_the_results": {"doubts": ["The methods give the adatom unlike spins at its lowest site, with 0.0 μB in PBEsol, 1.1 μB in r²SCAN+rVV10 and 0.1 μB in RPBE.", "The clean slab is magnetic in r²SCAN+rVV10 (up to 0.38 μB on an atom), but not in PBEsol and RPBE. That magnetism may be an error of the functional, which its values then carry."]}, "run_times": ["r²SCAN+rVV10 relaxation of a bulk metal in the DFT code (1 atoms): 12 s on 8 vCPUs (AMD EPYC).", "r²SCAN+rVV10 relaxation of a clean slab (80 atoms): 391 s on one H100.", "PBEsol relaxation of a bulk metal in the DFT code (1 atoms): 8 s on 8 vCPUs (AMD EPYC).", "PBEsol relaxation of a clean slab, 2 runs (80 atoms): 20 to 40 s each on one H100.", "search for sites and paths on the learned potential PET-MAD-S v1.6.0 (81 atoms): 226 s on 8 vCPUs (AMD EPYC).", "PBEsol single points that steer the search in the DFT code, 7 runs (81 atoms): 16 to 38 s each on one H100.", "search for sites and paths on the learned potential PET-OMat-S v1.0.0, corrected to the DFT points so far, 3 runs (81 atoms): 94 to 244 s each on 8 vCPUs (AMD EPYC, Intel Xeon).", "PBEsol points that settle a minimum, and its search for lower states, in the DFT code, 3 runs (81 atoms): 50 to 60 s each on one H100.", "PBEsol points that settle a saddle, and its search for lower states, in the DFT code, 4 runs (81 atoms): 67 to 137 s each on one H100.", "PBEsol single point of a clean slab, with the search for lower states, in the DFT code (80 atoms): 34 s on one H100.", "PBEsol states of a free atom in the DFT code (1 atoms): 24 s on 8 vCPUs (AMD EPYC).", "PBEsol single points for the adatom's vibrations in the DFT code, 6 runs (81 atoms): 31 to 69 s each on one H100.", "r²SCAN+rVV10 single point of a clean slab, with the search for lower states, in the DFT code (80 atoms): 180 s on one H100.", "r²SCAN+rVV10 states of a free atom in the DFT code (1 atoms): 146 s on 8 vCPUs (AMD EPYC).", "r²SCAN+rVV10 points that settle a minimum, and its search for lower states, in the DFT code, 3 runs (81 atoms): 158 to 216 s each on one H100.", "r²SCAN+rVV10 points that settle a saddle, and its search for lower states, in the DFT code, 4 runs (81 atoms): 151 to 170 s each on one H100.", "RPBE relaxation of a bulk metal in the DFT code (1 atoms): 9 s on 8 vCPUs (AMD EPYC).", "RPBE relaxation of a clean slab, 2 runs (80 atoms): 24 to 44 s each on one H100.", "RPBE single point of a clean slab, with the search for lower states, in the DFT code (80 atoms): 39 s on one H100.", "RPBE states of a free atom in the DFT code (1 atoms): 65 s on 8 vCPUs (AMD EPYC).", "RPBE points that settle a minimum, and its search for lower states, in the DFT code, 3 runs (81 atoms): 66 to 72 s each on one H100.", "RPBE points that settle a saddle, and its search for lower states, in the DFT code, 4 runs (81 atoms): 64 to 98 s each on one H100."]}